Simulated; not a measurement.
{"material": "amorphous SiO₂/largely crystalline HfO₂ with an oxide layer of 50% Ge and 50% Lu, at 10.9×10¹⁴ cations/cm²", "family": "thinner and thicker dipole layers between amorphous silica and largely crystalline hafnia", "design": {"dopant": "Ge", "codopant": "Lu", "share": 50, "cations": 12}, "added_cations_1e14_per_cm2": {"Ge": 5.44, "Lu": 5.44}, "method": "Learned potentials made this structure. NEP89 quenched the two films, and PET-MAD relaxed them, and then, with every mass set to 25 u, melted the middle of the stack at 5000 K, held it at 3200 K for 4.5 ps, cooled it to 1400 K in 9 ps and then to 100 K, and relaxed it. r²SCAN at 500 eV (PAW, Γ point, dipole correction) then relaxed it for up to 12 steps, towards 0.12 eV/Å. Atoms tagged 0 stayed where the potentials put them, and those tagged 2 moved as one body. The undoped stacks' and crystalline oxides' values were calculated beforehand in the DFT code, with the same PAW files. A threshold shift is the vacuum step of a blank, which is the same stack with a layer of HfO₂, less this stack's. The blank's layer has as many cations as this one. What HSE06 adds to the blank is taken from a blank with eight. No cell was tested for whether bonds still join the silica to the hafnia.", "check_against_measurements": "At this dose the method failed its check. With La, Al and Y, mean shifts from the blank were 0.37 V off, where predicting no shift gives 0.29, though the three came out in the measured order. From the stack with no layer, which wasn't the check's zero, they were 0.20 V off. The measured values were interpolated or scaled from other doses, and the other elements and quantities are unchecked at this one. No measured shift was compared for Ge. No measured shift was compared for Lu.", "limits": "There is no silicon channel, gate metal or fixed charge, and the layer was put at the interface by hand. The potentials have no explicit long-range electrostatics. PET-MAD's energies favour large dipoles more than r²SCAN's do, so it probably exaggerates differences between layers. The slab's free faces can set its gap. The melt's height is fixed by an assumed volume for each oxide, which the added thickness mostly repeats.", "note": "This is one small glass. Its step scatters from glass to glass by 0.6 to 1.2 V, depending on the layer, so only the mean of many is a prediction. A state's shares are as the DFT code divides it among the atoms, and another division would give other shares.", "zero_of_the_shifts": "The blank only adds HfO₂ to HfO₂, which should shift nothing, yet its vacuum step lies 0.41 ± 0.05 V from that of the stack with no layer, for an unknown cause. So the zero of these shifts is unsure by about that much, and those from the blank were mostly more negative than the measured ones. This layer's mean shift is negative from the blank and positive from the stack with no layer, so the calculation doesn't show which way it moves a threshold.", "threshold_shift_of_all_cells_V": {"mean": -0.181, "standard_error": 0.082, "cells": 127, "mean_from_the_stack_with_no_layer": 0.219}, "r2SCAN": {"vacuum_step_hafnia_less_silica_eV": -1.344, "slab_gap_eV": 3.924, "highest_filled_state_shares": {"Si": 0.02, "O": 0.91, "Hf": 0.0, "Ge": 0.0, "Lu": 0.07}, "lowest_empty_state_shares": {"Si": 0.03, "O": 0.61, "Hf": 0.08, "Ge": 0.23, "Lu": 0.04}, "threshold_shift_V": -0.499, "largest_force_left_eV_per_angstrom": 0.106, "dopants": {"Ge": {"effective_coordination_number": 4.08, "oxygen_bond_angstrom": 1.761, "share_of_its_oxygens_on_Si": 0.4, "share_of_its_oxygens_on_Hf": 0.3}, "Lu": {"effective_coordination_number": 5.09, "oxygen_bond_angstrom": 2.202, "share_of_its_oxygens_on_Si": 0.4, "share_of_its_oxygens_on_Hf": 0.53}}, "Si_O_Si_bridges": 39, "oxygens_on_one_Si": 18, "O_O_bonds": 0}, "structure_from_the_learned_potentials": {"cell_angstrom": [10.5, 10.5, 31.0], "elements": "Si O O O O Si O Si O O O O O O O O Si O O O O Si Si O Si Si Si Si O O O O O O O O O Si O O O Si Si O O O Si O Si Si Si Si O O Si O O O O O O O Si Si O O Si Si O Si O O Hf O O O Hf O O Hf O Hf Hf Hf O O O Hf Hf Hf O O O O O O O O O O O Hf O Hf Hf O O O Hf Hf O Hf O Hf O O O O O Hf Hf O O O O O Hf O O O O Hf Hf O Hf O O O O O O O Hf Hf O O O Ge Lu Ge O Lu O Ge Lu O O O O Ge O O Ge O O O O O Lu Lu O O O Lu Ge O O", "tags": "111110011001101000000000011101110111111111001001100110110110101100000001212111111121211212121212122122221121111111212222212221112212211122221222111111111111111111111111111111111", "positions_angstrom": [[1.836, 7.448, 12.407], [9.637, 2.21, 15.817], [9.943, 9.678, 12.792], [1.863, 5.837, 12.475], [4.019, 10.492, 10.679], [8.188, 0.898, 7.091], [1.486, 5.811, 5.442], [3.484, 9.89, 12.08], [9.287, 7.013, 13.61], [5.612, 6.841, 7.438], [10.018, 4.666, 8.701], [8.408, 3.535, 10.371], [0.479, 3.753, 11.395], [2.063, 1.444, 8.062], [0.683, 7.938, 11.398], [3.98, 1.221, 6.113], [5.26, 0.381, 6.684], [0.76, 6.857, 7.757], [5.217, 0.581, 8.285], [10.128, 4.132, 6.195], [8.543, 2.496, 7.418], [6.962, 6.324, 8.237], [1.515, 7.2, 6.351], [6.756, 0.891, 6.279], [4.861, 9.972, 9.393], [1.811, 4.7, 11.298], [9.804, 2.715, 10.745], [0.85, 4.578, 17.425], [9.312, 0.175, 6.117], [4.992, 5.193, 16.286], [3.577, 0.915, 14.973], [3.184, 3.859, 11.348], [3.102, 7.544, 6.565], [9.032, 9.15, 10.414], [8.599, 2.504, 18.063], [2.309, 0.256, 12.727], [6.278, 9.38, 10.03], [2.119, 0.902, 14.22], [0.995, 10.29, 10.406], [10.452, 1.888, 9.467], [6.63, 5.466, 9.575], [8.836, 3.317, 16.686], [1.259, 4.335, 6.155], [4.125, 8.691, 8.7], [1.667, 5.634, 9.979], [7.865, 5.227, 7.372], [2.407, 1.551, 6.432], [1.753, 7.98, 13.91], [8.279, 5.752, 13.434], [0.943, 5.465, 8.578], [9.067, 4.085, 7.45], [7.793, 9.158, 9.398], [1.911, 4.485, 16.249], [0.387, 9.993, 7.981], [10.398, 9.355, 11.241], [7.733, 5.637, 11.894], [1.448, 0.438, 5.736], [9.486, 1.8, 12.01], [5.385, 10.197, 16.359], [7.754, 7.709, 8.67], [1.67, 2.436, 14.123], [8.077, 10.421, 8.436], [7.184, 4.534, 10.809], [4.585, 4.312, 12.142], [0.643, 8.482, 5.798], [5.111, 9.277, 6.36], [0.287, 9.986, 6.358], [4.492, 8.036, 7.243], [2.027, 2.975, 5.698], [0.948, 0.635, 8.982], [1.867, 4.512, 7.658], [9.797, 4.624, 16.905], [8.503, 9.724, 24.02], [3.818, 0.575, 19.493], [4.622, 9.717, 25.506], [6.44, 0.975, 19.696], [10.268, 1.001, 21.482], [7.352, 3.797, 16.163], [8.69, 2.647, 21.823], [4.893, 4.474, 21.425], [8.361, 9.132, 15.261], [5.032, 8.015, 21.289], [0.668, 0.963, 25.117], [2.186, 9.674, 20.169], [7.388, 0.975, 23.736], [3.683, 4.561, 19.781], [0.88, 9.566, 18.445], [5.92, 0.97, 25.13], [0.041, 7.75, 18.258], [3.26, 6.208, 24.025], [3.541, 9.782, 21.802], [1.813, 9.71, 25.544], [9.068, 6.283, 21.896], [4.622, 6.212, 25.507], [6.442, 4.32, 18.809], [1.815, 6.208, 25.544], [0.689, 2.755, 21.757], [7.068, 6.224, 25.558], [1.818, 2.709, 25.543], [3.525, 6.278, 21.852], [4.672, 4.468, 23.542], [0.671, 7.961, 25.121], [4.669, 0.965, 23.544], [0.67, 4.46, 25.12], [4.024, 0.829, 17.454], [8.717, 4.491, 19.948], [4.626, 2.72, 25.499], [6.348, 7.545, 16.854], [7.721, 2.639, 19.919], [10.052, 8.102, 21.525], [3.053, 9.083, 16.108], [4.964, 0.967, 21.26], [0.88, 3.328, 18.483], [2.549, 6.236, 20.018], [9.915, 0.975, 23.533], [3.597, 2.64, 21.829], [9.92, 7.969, 23.537], [4.673, 7.96, 23.548], [9.873, 9.724, 25.491], [5.919, 4.47, 25.132], [8.506, 6.224, 24.025], [6.056, 6.097, 21.206], [7.391, 7.972, 23.74], [7.068, 2.721, 25.552], [7.065, 9.722, 25.549], [8.749, 9.696, 21.838], [9.952, 4.406, 21.49], [6.064, 2.875, 21.229], [2.142, 0.96, 23.728], [9.874, 6.218, 25.498], [9.05, 8.059, 19.81], [8.504, 2.725, 24.021], [3.258, 9.711, 24.027], [1.094, 7.719, 20.232], [7.578, 9.781, 19.982], [1.198, 5.038, 20.83], [9.917, 4.472, 23.536], [2.146, 7.959, 23.735], [7.39, 4.477, 23.741], [2.142, 4.46, 23.73], [4.75, 2.678, 17.047], [9.876, 2.72, 25.493], [5.921, 7.968, 25.134], [3.258, 2.712, 24.022], [4.817, 7.745, 14.629], [1.19, 6.009, 18.265], [4.749, 5.894, 11.987], [5.95, 3.966, 17.193], [7.547, 6.295, 19.535], [4.447, 9.564, 15.055], [0.831, 9.737, 21.702], [5.527, 7.662, 12.539], [3.212, 8.27, 11.846], [1.462, 8.839, 15.383], [2.128, 2.991, 20.243], [9.074, 0.926, 19.878], [2.22, 1.357, 17.233], [5.931, 3.681, 11.4], [8.714, 7.107, 17.57], [7.866, 8.491, 16.817], [3.6, 8.028, 19.81], [6.846, 6.197, 14.202], [5.781, 6.578, 15.543], [8.98, 4.426, 13.91], [1.248, 1.037, 19.979], [7.268, 8.71, 12.677], [6.076, 9.79, 21.573], [0.998, 0.005, 14.996], [3.341, 3.348, 15.319], [0.164, 1.192, 17.975], [0.336, 7.991, 16.303], [8.059, 9.78, 17.946], [6.405, 8.136, 19.74], [10.059, 2.71, 13.784], [8.701, 8.682, 13.582], [4.428, 3.841, 13.667], [4.667, 9.768, 13.231]]}, "structure_after_r2SCAN": {"cell_angstrom": [10.5, 10.5, 31.0], "elements": "Si O O O O Si O Si O O O O O O O O Si O O O O Si Si O Si Si Si Si O O O O O O O O O Si O O O Si Si O O O Si O Si Si Si Si O O Si O O O O O O O Si Si O O Si Si O Si O O Hf O O O Hf O O Hf O Hf Hf Hf O O O Hf Hf Hf O O O O O O O O O O O Hf O Hf Hf O O O Hf Hf O Hf O Hf O O O O O Hf Hf O O O O O Hf O O O O Hf Hf O Hf O O O O O O O Hf Hf O O O Ge Lu Ge O Lu O Ge Lu O O O O Ge O O Ge O O O O O Lu Lu O O O Lu Ge O O", "tags": "111110011001101000000000011101110111111111001001100110110110101100000001212111111121211212121212122122221121111111212222212221112212211122221222111111111111111111111111111111111", "positions_angstrom": [[1.867, 7.475, 12.356], [10.001, 2.464, 15.821], [10.034, 9.682, 12.753], [1.909, 5.863, 12.454], [4.032, 10.53, 10.651], [8.188, 0.898, 7.091], [1.486, 5.811, 5.442], [3.56, 9.915, 12.065], [9.395, 7.028, 13.562], [5.612, 6.841, 7.438], [10.018, 4.666, 8.701], [8.448, 3.506, 10.373], [0.541, 3.746, 11.404], [2.063, 1.444, 8.062], [0.717, 7.921, 11.32], [3.98, 1.221, 6.113], [5.26, 0.381, 6.684], [0.76, 6.857, 7.757], [5.217, 0.581, 8.285], [10.128, 4.132, 6.195], [8.543, 2.496, 7.418], [6.962, 6.324, 8.237], [1.515, 7.2, 6.351], [6.756, 0.891, 6.279], [4.861, 9.972, 9.393], [1.871, 4.711, 11.295], [9.844, 2.708, 10.75], [1.141, 4.924, 17.32], [9.312, 0.175, 6.117], [5.205, 5.29, 16.267], [3.821, 0.952, 14.902], [3.243, 3.872, 11.358], [3.102, 7.544, 6.565], [9.077, 9.159, 10.373], [8.938, 2.836, 18.019], [2.434, 0.332, 12.72], [6.281, 9.372, 10.025], [2.35, 1.042, 14.19], [1.04, 10.303, 10.399], [10.461, 1.888, 9.459], [6.666, 5.455, 9.571], [9.163, 3.604, 16.619], [1.259, 4.335, 6.155], [4.125, 8.691, 8.7], [1.697, 5.615, 9.963], [7.865, 5.227, 7.372], [2.407, 1.551, 6.432], [1.725, 8.034, 13.843], [8.394, 5.764, 13.383], [0.943, 5.465, 8.578], [9.067, 4.085, 7.45], [7.804, 9.158, 9.399], [2.194, 4.822, 16.139], [0.387, 9.993, 7.981], [10.444, 9.347, 11.199], [7.832, 5.629, 11.851], [1.448, 0.438, 5.736], [9.582, 1.795, 12.026], [5.545, 10.199, 16.332], [7.754, 7.709, 8.67], [1.934, 2.58, 14.098], [8.077, 10.421, 8.436], [7.238, 4.528, 10.797], [4.655, 4.344, 12.124], [0.643, 8.482, 5.798], [5.111, 9.277, 6.36], [0.287, 9.986, 6.358], [4.492, 8.036, 7.243], [2.027, 2.975, 5.698], [0.948, 0.635, 8.982], [1.867, 4.512, 7.658], [10.091, 4.936, 16.791], [8.865, 10.064, 23.935], [4.151, 0.828, 19.407], [4.984, 10.058, 25.422], [6.755, 1.307, 19.612], [10.594, 1.329, 21.383], [7.666, 4.033, 16.094], [9.027, 2.966, 21.737], [5.21, 4.788, 21.334], [8.36, 9.195, 15.147], [5.348, 8.338, 21.206], [1.03, 1.303, 25.032], [2.505, 9.993, 20.095], [7.75, 1.316, 23.652], [4.007, 4.894, 19.679], [1.224, 9.877, 18.34], [6.282, 1.31, 25.046], [0.312, 8.076, 18.204], [3.622, 6.548, 23.941], [3.873, 10.108, 21.73], [2.175, 10.05, 25.46], [9.417, 6.624, 21.827], [4.984, 6.552, 25.423], [6.738, 4.558, 18.742], [2.177, 6.548, 25.46], [1.006, 3.092, 21.655], [7.43, 6.564, 25.474], [2.18, 3.049, 25.459], [3.838, 6.608, 21.758], [5.034, 4.808, 23.458], [1.032, 8.301, 25.037], [5.03, 1.306, 23.46], [1.032, 4.801, 25.036], [4.372, 1.016, 17.388], [9.015, 4.826, 19.888], [4.987, 3.06, 25.415], [6.607, 7.556, 16.865], [8.05, 2.953, 19.851], [10.375, 8.444, 21.444], [3.161, 9.096, 15.954], [5.296, 1.288, 21.178], [1.214, 3.666, 18.366], [2.872, 6.565, 19.916], [10.277, 1.315, 23.448], [3.926, 2.972, 21.736], [10.282, 8.309, 23.453], [5.035, 8.3, 23.463], [10.235, 10.064, 25.406], [6.281, 4.81, 25.048], [8.868, 6.564, 23.941], [6.361, 6.406, 21.121], [7.752, 8.312, 23.656], [7.43, 3.062, 25.468], [7.427, 10.062, 25.465], [9.082, 10.034, 21.772], [10.274, 4.75, 21.407], [6.394, 3.201, 21.168], [2.504, 1.301, 23.644], [10.236, 6.559, 25.414], [9.362, 8.42, 19.738], [8.866, 3.065, 23.937], [3.62, 10.052, 23.943], [1.415, 8.043, 20.155], [7.887, 10.095, 19.894], [1.511, 5.372, 20.719], [10.279, 4.812, 23.452], [2.508, 8.299, 23.651], [7.752, 4.817, 23.657], [2.504, 4.8, 23.646], [5.176, 2.782, 16.955], [10.238, 3.06, 25.408], [6.283, 8.308, 25.05], [3.62, 3.052, 23.938], [5.023, 7.824, 14.607], [1.474, 6.347, 18.161], [4.798, 5.922, 11.915], [6.274, 4.141, 17.131], [7.812, 6.579, 19.408], [4.585, 9.629, 15.0], [1.16, 10.074, 21.615], [5.618, 7.687, 12.469], [3.237, 8.309, 11.82], [1.555, 8.998, 15.261], [2.443, 3.34, 20.149], [9.394, 1.21, 19.781], [2.619, 1.72, 17.093], [5.985, 3.682, 11.385], [8.973, 7.336, 17.582], [8.05, 8.637, 16.773], [3.921, 8.354, 19.725], [6.969, 6.205, 14.142], [5.986, 6.674, 15.511], [9.122, 4.446, 13.848], [1.591, 1.369, 19.88], [7.387, 8.688, 12.553], [6.405, 10.12, 21.485], [1.18, 0.206, 14.967], [3.546, 3.492, 15.378], [0.552, 1.519, 17.846], [0.372, 8.305, 16.239], [8.228, 9.986, 17.836], [6.708, 8.444, 19.678], [10.3, 2.794, 13.71], [8.782, 8.682, 13.514], [4.572, 3.91, 13.659], [4.78, 9.776, 13.159]]}, "run_times": ["melt and quench of 2 cells with the learned potential PET-MAD, 64 runs (177 atoms): 4,263 to 6,006 s each on 4 vCPUs (AMD EPYC).", "r²SCAN relaxation, 127 runs (177 atoms): 154 to 1,325 s each on 16 vCPUs (AMD EPYC, Intel Xeon).", "HSE06 single point, 4 runs (177 atoms): 616 to 988 s each on 16 vCPUs (AMD EPYC, Intel Xeon).", "r²SCAN relaxation (177 atoms): 655 s on 16 vCPUs (Intel Xeon)."]}